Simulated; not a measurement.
{"formula": "Au4GeP10", "space_group": "R3m", "property": "optical response and colour of a metal", "method": {"name": "r²SCAN", "program": "dft", "known_error": "In our tests on 21 metals, its reflectance near 633 nm missed the measured one by 4 percentage points in the median, but by 19 to 28 in copper, TiN and AuAl₂, and in an earlier test by 38 in VN."}, "notes": ["The spectrum is that of independent particles, without local fields or spin–orbit coupling. The free electrons' damping isn't calculated, but taken as 0.1 eV. The transitions between bands are smeared by 0.1 eV, and their lifetimes, which would smooth peaks and dips, are left out.", "A reflectance is a flat surface's at normal incidence, and the colour is that of its mirror reflection in daylight. They and ε are means over polarisations. The film is free-standing and has that mean ε, and the sunlight is AM1.5G. The sphere is far smaller than the wavelength, and a value for a range is a mean over photon energy.", "r²SCAN puts the filled d bands of Au too high, so any transitions from them begin too low, in a true metal by some tenths of an eV.", "The lowest plasmon is taken as the first energy at which ε₁ rises through zero with an ε₂ under 2, or under 5 if that zero is sharp. The strongest peak of energy loss can lie far higher. Over 8 eV ε₁ often grazes zero, so the plasmon can be many eV wide, and another zero could have counted. Its energy hasn't been tested against measurement."], "structure": {"cell": {"a": 7.347, "c": 18.295}, "sites": [["Au", "3a", 0, 0, 0], ["Au", "9b", 0.132, 0.868, 0.4663], ["Ge", "3a", 0, 0, 0.5824], ["P", "3a", 0, 0, 0.1296], ["P", "9b", 0.1613, 0.8387, 0.3302], ["P", "9b", 0.1713, 0.8287, 0.8338], ["P", "9b", 0.1737, 0.8263, 0.9533]], "relaxed_in": "r²SCAN", "starting_structure": "a guess, made by putting other elements into a structure that a learned potential had relaxed, and scaling its cell"}, "values": {"unscreened_plasma_energy_of_free_electrons_eV": 2.06, "least_unscreened_plasma_energy_over_polarisations_eV": 1.93, "polarisation_of_plasmon_and_onset": "none, as they are those of the mean ε", "lowest_plasmon_eV": 18.84, "interband_onset_eV": null, "reflectance_percent": {"450 nm": 42, "550 nm": 43, "633 nm": 43, "650 nm": 43}, "permittivity_at_633_nm": {"ε1": 16, "ε2": 13}, "interband_ε2": {"0.5 eV": 1.3, "0.75 eV": 5.7, "1 eV": 3.8, "1.25 eV": 9.4, "1.5 eV": 14, "2 eV": 13, "3 eV": 15, "5 eV": 12}, "colour_CIELAB": {"L*": 71, "a*": 0, "b*": 1, "C*": 1}, "sunlight_absorbed_by_an_opaque_piece_percent": 58, "daylight_through_a_10_nm_film_percent": 29, "width_of_hyperbolic_range_eV": 0.0, "absorption_of_a_small_sphere_in_water_um2_per_um3": {"400 to 700 nm": 7.2, "700 to 1350 nm": 2.7}, "mean_interband_ε2_from_800_to_2500_nm": 7.1}, "ground_state": {"method": "r²SCAN", "program": "dft", "energy_above_hull_meV_per_atom": 35, "magnetic_order": "none"}, "notes_on_the_results": {"notes": ["The free electrons' plasma energy is 2.06 eV (2.1 across c and 1.9 along c). The mean ε₁ first rises through zero at 0.44 eV, but with an ε₂ of 5.6 that is too damped to count as a plasmon. The lowest zero that is sharp, or has little loss, is the plasmon at 18.84 eV.", "Up to 8 eV, the mean ε₂ of the transitions between bands has local peaks of 15 at 1.4 eV and 22 at 3.5 eV. It is already over 1 at 0.3 eV, the lowest energy that is looked at, so no onset is given. A clear window, in which it stays under 1 just above the plasmon, is looked for only where the plasmon lies under 5 eV.", "At 633 nm, depending on the polarisation, it reflects 41% across c and 47% along c, a contrast of 5 points by the unrounded values.", "Between 0.5 and 5 eV, a small sphere of it in water absorbs with its most prominent peak at 1.56 eV, where its cross-section for each volume is 4.9 μm² per μm³ and ε is 12 + 13i for the polarisation that absorbs most. By 5 eV that cross-section has risen further, to 43. The sphere's plasmon needs ε₁ near −3.5 and a small ε₂.", "From 3.90 eV to 4.29 eV, ε₁ is negative for one polarisation and positive for another. But to count as hyperbolic it has to be larger in size than ε₂ in both, and no such range is 0.05 eV wide. Within that stretch it comes nearest at 4.01 eV, where ε is 2.0 + 16i across c and −2.6 + 21i along c."]}, "run_times": {"this_property": ["r²SCAN single point with independent-particle optics (15 atoms, 6×6×6 k-mesh, 83 empty bands): 38 min on 4 vCPUs (AMD EPYC)."]}}